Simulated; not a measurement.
{"formula": "Pd3Ag2Sn", "space_group": "Cmmm", "property": "optical response and colour of a metal", "method": {"name": "r²SCAN", "program": "dft", "known_error": "In our tests on 21 metals, its reflectance near 633 nm missed the measured one by 4 percentage points in the median, but by 19 to 28 in copper, TiN and AuAl₂, and in an earlier test by 38 in VN."}, "notes": ["The spectrum is that of independent particles, without local fields or spin–orbit coupling. The free electrons' damping isn't calculated, but taken as 0.1 eV. The transitions between bands are smeared by 0.1 eV, and their lifetimes, which would smooth peaks and dips, are left out.", "A reflectance is a flat surface's at normal incidence, and the colour is that of its mirror reflection in daylight. They and ε are means over polarisations. The film is free-standing and has that mean ε, and the sunlight is AM1.5G. The sphere is far smaller than the wavelength, and a value for a range is a mean over photon energy.", "r²SCAN puts the filled d bands of Ag too high, so any transitions from them begin too low, in a true metal by some tenths of an eV.", "The lowest plasmon is taken as the first energy at which ε₁ rises through zero with an ε₂ under 2, or under 5 if that zero is sharp."], "structure": {"cell": {"a": 4.268, "b": 12.469, "c": 3.724}, "sites": [["Pd", "2a", 0, 0, 0], ["Pd", "4i", 0, 0.3408, 0], ["Ag", "4j", 0, 0.1736, 0.5], ["Sn", "2c", 0.5, 0, 0.5]], "relaxed_in": "r²SCAN", "starting_structure": "a calculated one from the Alexandria database"}, "values": {"unscreened_plasma_energy_of_free_electrons_eV": 5.68, "least_unscreened_plasma_energy_over_polarisations_eV": 4.53, "polarisation_of_plasmon_and_onset": "along c", "lowest_plasmon_eV": null, "interband_onset_eV": null, "reflectance_percent": {"450 nm": 55, "550 nm": 58, "633 nm": 59, "650 nm": 60}, "permittivity_at_633_nm": {"ε1": -6.1, "ε2": 15}, "interband_ε2": {"0.5 eV": 48, "0.75 eV": 38, "1 eV": 32, "1.25 eV": 24, "1.5 eV": 19, "2 eV": 15, "3 eV": 8.7, "5 eV": 5.7}, "plasmonic_quality_−ε1/ε2_at_633_nm": 0.41, "colour_CIELAB": {"L*": 80, "a*": -1, "b*": 3, "C*": 3}, "sunlight_absorbed_by_an_opaque_piece_percent": 34, "daylight_through_a_10_nm_film_percent": 29, "width_of_hyperbolic_range_eV": 0.0, "absorption_of_a_small_sphere_in_water_um2_per_um3": {"400 to 700 nm": 22, "700 to 1350 nm": 4.8}, "mean_interband_ε2_from_800_to_2500_nm": 31}, "ground_state": {"method": "r²SCAN", "program": "dft", "energy_above_hull_meV_per_atom": 42, "magnetic_order": "none"}, "notes_on_the_results": {"notes": ["The free electrons' plasma energy is 5.68 eV (4.5 along a, 5.0 along b and 7.1 along c). The plasmon is given for light polarised along c, where the crystal conducts best. That polarisation's ε₁ first rises through zero at 7.90 eV, but with an ε₂ of 2.8 that is too damped to count as a plasmon. With such a loss a zero counts only if its width is under a fifth of its energy, and this one's width is 6.34 eV. That polarisation has no plasmon up to 24 eV.", "For light polarised along c, the ε₂ of the transitions between bands is already over 1 at 0.3 eV, the lowest energy that is looked at, so no onset is given.", "At 633 nm, depending on the polarisation, it reflects 57% along a, 59% along b and 60% along c, a contrast of 3 points.", "The absorption of a small sphere of it in water has no strong, clear peak between 0.5 and 5 eV, but rises to 68 μm² per μm³ by 5 eV. The sphere's plasmon needs ε₁ near −3.5 and a small ε₂.", "From 6.93 eV to 7.89 eV, ε₁ is negative for one polarisation and positive for another, and that is the widest of several such stretches. But to count as hyperbolic it has to be larger in size than ε₂ in both, and no such range is 0.05 eV wide. Within that stretch it comes nearest at 7.44 eV, where ε is 0.38 + 3.4i along a, 0.16 + 3.2i along b and −0.25 + 3.3i along c."]}, "run_times": {"this_property": ["r²SCAN single point with independent-particle optics (6 atoms, 600 k-points, 300-point k-mesh for the optics, 100 bands, k·p interpolation between the k-points): 75 s on 4 vCPUs (AMD EPYC)."]}}